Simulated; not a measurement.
{"formula": "CsCdCl3", "space_group": "P6_3/mmc", "property": "infrared spectrum", "method": {"name": "r²SCAN+rVV10, from the harmonic vibrations at Γ and the Born charges, with the response to a field in r²SCAN", "program": "dft", "known_error": "In our tests of r²SCAN on 200 measured infrared and Raman lines of 41 crystals, half of the frequencies were within 1.6% and nine in ten within 7%, soft ones worst, but no intensity was compared with a measurement."}, "notes": ["By symmetry, the optical modes are 5A1g + 6E1g + 8E2g, seen in Raman spectra alone; 6A2u + 8E1u, seen in infrared spectra alone; and A1u + 2A2g + 6B1g + 2B1u + B2g + 6B2u + 7E2u, seen in neither.", "Only a few kinds of bond are examined in naming a mode's motion, so it may also stretch others.", "The lines are at their harmonic, transverse frequencies. Stability away from Γ wasn't calculated. Intensities are areas, averaged over directions and for a mole of the formula as it's written. A relative one has the largest as 100, and is null where symmetry forbids the line. Brackets give the direction of the field that is absorbed. Only the main shares of the kinetic energy are given.", "The remaining notes are on the crystal's structure and ground state.", "The gap of a halide in r²SCAN+rVV10 is typically 25 to 35% too narrow, by our tests."], "structure": {"cell": {"a": 7.378, "c": 18.387}, "sites": [["Cs", "2b", 0, 0, 0.25], ["Cs", "4f", "1/3", "2/3", 0.0858], ["Cd", "2a", 0, 0, 0], ["Cd", "4f", "1/3", "2/3", 0.6613], ["Cl", "6h", 0.5039, 0.0078, 0.25], ["Cl", "12k", 0.1659, 0.3318, 0.582]], "relaxed_in": "r²SCAN+rVV10", "starting_structure": "a measured one from the Crystallography Open Database"}, "values": {"infrared_active_lines": 14, "strongest_line_cm-1": 242, "its_intensity_km_per_mol": 224, "total_intensity_km_per_mol": 678, "highest_polar_longitudinal_frequency_cm-1": 294, "lines": [{"frequency_cm-1": 26, "symmetry": "E2u", "relative_intensity": null, "raman_active": false, "kinetic_energy": "Cs 41%, Cl 32%, Cd 27%"}, {"frequency_cm-1": 30, "symmetry": "E1g", "relative_intensity": null, "raman_active": true, "kinetic_energy": "Cl 80%, Cs 17%"}, {"frequency_cm-1": 32, "symmetry": "E2g", "relative_intensity": null, "raman_active": true, "kinetic_energy": "Cs 50%, Cl 41%"}, {"frequency_cm-1": 41, "symmetry": "A2g", "relative_intensity": null, "raman_active": false, "kinetic_energy": "Cl 100%"}, {"frequency_cm-1": 44, "symmetry": "B2u", "relative_intensity": null, "raman_active": false, "kinetic_energy": "Cs 94%"}, {"frequency_cm-1": 46, "symmetry": "E2g", "relative_intensity": null, "raman_active": true, "kinetic_energy": "Cl 55%, Cs 43%"}, {"frequency_cm-1": 46, "symmetry": "B1g", "relative_intensity": null, "raman_active": false, "kinetic_energy": "Cs 100%"}, {"frequency_cm-1": 47, "symmetry": "A1g", "relative_intensity": null, "raman_active": true, "kinetic_energy": "Cs 98%"}, {"frequency_cm-1": 47, "symmetry": "A2u (∥ c)", "relative_intensity": 0, "raman_active": false, "kinetic_energy": "Cs 92%"}, {"frequency_cm-1": 48, "symmetry": "E1u (⊥ c)", "relative_intensity": 0, "raman_active": false, "kinetic_energy": "Cs 90%"}, {"frequency_cm-1": 48, "symmetry": "B1g", "relative_intensity": null, "raman_active": false, "kinetic_energy": "Cs 96%"}, {"frequency_cm-1": 51, "symmetry": "B2g", "relative_intensity": null, "raman_active": false, "kinetic_energy": "Cl 100%"}, {"frequency_cm-1": 51, "symmetry": "A2u (∥ c)", "relative_intensity": 2, "raman_active": false, "kinetic_energy": "Cs 66%, Cd 26%"}, {"frequency_cm-1": 52, "symmetry": "E2g", "relative_intensity": null, "raman_active": true, "kinetic_energy": "Cs 78%, Cl 21%"}, {"frequency_cm-1": 52, "symmetry": "E1g", "relative_intensity": null, "raman_active": true, "kinetic_energy": "Cs 81%, Cl 19%"}, {"frequency_cm-1": 55, "symmetry": "E2u", "relative_intensity": null, "raman_active": false, "kinetic_energy": "Cs 50%, Cd 41%"}, {"frequency_cm-1": 56, "symmetry": "E1u (⊥ c)", "relative_intensity": 1, "raman_active": false, "kinetic_energy": "Cs 53%, Cd 35%"}, {"frequency_cm-1": 65, "symmetry": "B1u", "relative_intensity": null, "raman_active": false, "kinetic_energy": "Cl 100%"}, {"frequency_cm-1": 70, "symmetry": "E1u (⊥ c)", "relative_intensity": 17, "raman_active": false, "kinetic_energy": "Cl 88%"}, {"frequency_cm-1": 72, "symmetry": "E2g", "relative_intensity": null, "raman_active": true, "kinetic_energy": "Cd 43%, Cl 31%, Cs 27%"}, {"frequency_cm-1": 73, "symmetry": "B2u", "relative_intensity": null, "raman_active": false, "kinetic_energy": "Cd 69%, Cl 30%"}, {"frequency_cm-1": 75, "symmetry": "B1g", "relative_intensity": null, "raman_active": false, "kinetic_energy": "Cd 71%, Cl 28%"}, {"frequency_cm-1": 75, "symmetry": "E2u", "relative_intensity": null, "raman_active": false, "kinetic_energy": "Cl 77%, Cd 18%"}, {"frequency_cm-1": 76, "symmetry": "A1u", "relative_intensity": null, "raman_active": false, "kinetic_energy": "Cl 100%"}, {"frequency_cm-1": 85, "symmetry": "E1g", "relative_intensity": null, "raman_active": true, "kinetic_energy": "Cd 85%"}, {"frequency_cm-1": 85, "symmetry": "A2g", "relative_intensity": null, "raman_active": false, "kinetic_energy": "Cl 100%"}, {"frequency_cm-1": 90, "symmetry": "B1u", "relative_intensity": null, "raman_active": false, "kinetic_energy": "Cl 100%"}, {"frequency_cm-1": 92, "symmetry": "A2u (∥ c)", "relative_intensity": 43, "raman_active": false, "kinetic_energy": "Cl 76%, Cd 21%"}, {"frequency_cm-1": 94, "symmetry": "E1u (⊥ c)", "relative_intensity": 45, "raman_active": false, "kinetic_energy": "Cl 88%"}, {"frequency_cm-1": 96, "symmetry": "E2u", "relative_intensity": null, "raman_active": false, "kinetic_energy": "Cl 93%"}, {"frequency_cm-1": 109, "symmetry": "E1u (⊥ c)", "relative_intensity": 20, "raman_active": false, "kinetic_energy": "Cd 53%, Cl 44%"}, {"frequency_cm-1": 113, "symmetry": "E2g", "relative_intensity": null, "raman_active": true, "kinetic_energy": "Cl 89%"}, {"frequency_cm-1": 114, "symmetry": "E1g", "relative_intensity": null, "raman_active": true, "kinetic_energy": "Cl 97%"}, {"frequency_cm-1": 115, "symmetry": "A1g", "relative_intensity": null, "raman_active": true, "kinetic_energy": "Cl 63%, Cd 37%"}, {"frequency_cm-1": 119, "symmetry": "E2u", "relative_intensity": null, "raman_active": false, "kinetic_energy": "Cd 75%, Cl 24%"}, {"frequency_cm-1": 120, "symmetry": "A2u (∥ c)", "relative_intensity": 2, "raman_active": false, "kinetic_energy": "Cd 85%"}, {"frequency_cm-1": 122, "symmetry": "B1g", "relative_intensity": null, "raman_active": false, "kinetic_energy": "Cl 95%"}, {"frequency_cm-1": 126, "symmetry": "B2u", "relative_intensity": null, "raman_active": false, "kinetic_energy": "Cl 79%, Cd 16%"}, {"frequency_cm-1": 126, "symmetry": "A1g", "relative_intensity": null, "raman_active": true, "kinetic_energy": "Cl 52%, Cd 47%"}, {"frequency_cm-1": 128, "symmetry": "E2g", "relative_intensity": null, "raman_active": true, "kinetic_energy": "Cl 85%"}, {"frequency_cm-1": 132, "symmetry": "E1u (⊥ c)", "relative_intensity": 7, "raman_active": false, "kinetic_energy": "Cl 62%, Cd 38%"}, {"frequency_cm-1": 132, "symmetry": "E1g", "relative_intensity": null, "raman_active": true, "kinetic_energy": "Cl 99%", "motion": "stretches Cd–Cl"}, {"frequency_cm-1": 137, "symmetry": "B2u", "relative_intensity": null, "raman_active": false, "kinetic_energy": "Cd 90%"}, {"frequency_cm-1": 143, "symmetry": "E2u", "relative_intensity": null, "raman_active": false, "kinetic_energy": "Cl 76%, Cd 24%", "motion": "stretches Cd–Cl"}, {"frequency_cm-1": 173, "symmetry": "E2g", "relative_intensity": null, "raman_active": true, "kinetic_energy": "Cl 95%", "motion": "stretches Cd–Cl"}, {"frequency_cm-1": 185, "symmetry": "A2u (∥ c)", "relative_intensity": 35, "raman_active": false, "kinetic_energy": "Cl 77%, Cd 23%", "motion": "stretches Cd–Cl"}, {"frequency_cm-1": 188, "symmetry": "E1u (⊥ c)", "relative_intensity": 6, "raman_active": false, "kinetic_energy": "Cl 79%, Cd 21%", "motion": "stretches Cd–Cl"}, {"frequency_cm-1": 207, "symmetry": "E1g", "relative_intensity": null, "raman_active": true, "kinetic_energy": "Cl 90%", "motion": "stretches Cd–Cl"}, {"frequency_cm-1": 211, "symmetry": "B1g", "relative_intensity": null, "raman_active": false, "kinetic_energy": "Cl 77%, Cd 22%", "motion": "stretches Cd–Cl"}, {"frequency_cm-1": 212, "symmetry": "E2g", "relative_intensity": null, "raman_active": true, "kinetic_energy": "Cl 83%, Cd 17%", "motion": "stretches Cd–Cl"}, {"frequency_cm-1": 242, "symmetry": "E2u", "relative_intensity": null, "raman_active": false, "kinetic_energy": "Cl 89%", "motion": "stretches Cd–Cl"}, {"frequency_cm-1": 242, "symmetry": "E1u (⊥ c)", "relative_intensity": 100, "raman_active": false, "kinetic_energy": "Cl 88%", "motion": "stretches Cd–Cl"}, {"frequency_cm-1": 247, "symmetry": "B2u", "relative_intensity": null, "raman_active": false, "kinetic_energy": "Cl 88%", "motion": "stretches Cd–Cl"}, {"frequency_cm-1": 247, "symmetry": "A1g", "relative_intensity": null, "raman_active": true, "kinetic_energy": "Cl 89%", "motion": "stretches Cd–Cl"}, {"frequency_cm-1": 279, "symmetry": "A2u (∥ c)", "relative_intensity": 23, "raman_active": false, "kinetic_energy": "Cl 93%", "motion": "stretches Cd–Cl"}, {"frequency_cm-1": 294, "symmetry": "B2u", "relative_intensity": null, "raman_active": false, "kinetic_energy": "Cl 88%", "motion": "stretches Cd–Cl"}, {"frequency_cm-1": 303, "symmetry": "B1g", "relative_intensity": null, "raman_active": false, "kinetic_energy": "Cl 97%", "motion": "stretches Cd–Cl"}, {"frequency_cm-1": 304, "symmetry": "A1g", "relative_intensity": null, "raman_active": true, "kinetic_energy": "Cl 96%", "motion": "stretches Cd–Cl"}]}, "ground_state": {"method": "r²SCAN+rVV10", "program": "dft", "energy_above_hull_meV_per_atom": 0, "magnetic_order": "none"}, "notes_on_the_results": {"notes": ["The Born charges, as means over directions and each element's atoms, are 1.34 for Cs, 2.52 for Cd and −1.29 for Cl. A line's dipole needn't follow from the mean Born charges, since their principal values run from −2.16 to −0.89 for Cl."]}, "run_times": {"this_property": ["r²SCAN+rVV10 finite-difference Γ-point phonons with their ground state (30 atoms, 18 k-points): 79 s on 16 vCPUs (AMD EPYC).", "r²SCAN DFPT permittivity and Born charges with their ground state (30 atoms, 18 k-points, further k-points of its own for the field's response): 65 s on 16 vCPUs (Intel Xeon).", "Together these used 38 vCPU-minutes."]}}